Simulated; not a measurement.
{"formula": "Ca3B2S6", "space_group": "C2/c", "property": "Seebeck coefficient against doping and temperature", "of": {"carriers": "holes"}, "method": {"name": "Boltzmann equation at a constant relaxation time, on r²SCAN's bands with spin–orbit coupling", "program": "The DFT code and BoltzTraP2 26.3.1", "known_error": "In our only tests with gaps over 1 eV in r²SCAN, on three oxides and TiCoSb, whose gaps reach 2.2 eV, it fell short of all 14 measured coefficients, typically by a third. Our checks add no k-points between the lines that a note describes, so a value can occasionally be off by several times what they show, above all where many bands cross near an edge, as in a supercell."}, "notes": ["Each mass is that of one parabolic band with as many holes and the same conductivity or Seebeck coefficient.", "While one sign of carrier conducts, the coefficient depends on how the relaxation time changes with energy, and not on its length. The second set of values has scattering in proportion to the density of states, which in doped crystals missed measurements by more, nearly always falling short, and sometimes had the wrong sign.", "The highest power factor is sought among the dopings of 10¹⁷ to 10²¹ per cm³ that give the coefficient the carriers' own sign, and leave the Fermi level within 0.5 eV of the gap.", "Doping only moves the Fermi level in the static crystal's bands, which is crude at 10²¹ per cm³. Phonon drag and polarons are left out, and whether the crystal can be so doped or so heated isn't calculated.", "The remaining notes are on the crystal's structure and ground state.", "The gap in r²SCAN is typically 20 to 30% too narrow, by our tests."], "caution": "Some of these results are doubtful; see the notes after them.", "structure": {"cell": {"a": 9.696, "b": 6.46, "c": 14.965, "beta": 103.73}, "sites": [["Ca", "4e", 0, 0.0265, 0.25], ["Ca", "8f", 0.1627, 0.479, 0.5869], ["B", "8f", 0.1392, 0.3862, 0.8655], ["S", "8f", 0.0703, 0.1878, 0.9305], ["S", "8f", 0.1102, 0.346, 0.3941], ["S", "8f", 0.226, 0.2904, 0.7793]], "relaxed_in": "r²SCAN", "starting_structure": "a guess, made by putting other elements into another crystal's structure, and relaxing or resizing it with learned potentials"}, "values": {"net_doping_per_cm3": [1e+18, 1e+19, 1e+20, 1e+21], "seebeck_coefficient_microvolt_per_K": {"300 K": [648, 449, 252, 62], "600 K": [704, 506, 307, 112], "900 K": [735, 537, 338, 140]}, "seebeck_coefficient_with_scattering_by_density_of_states_microvolt_per_K": {"300 K": [637, 439, 243, null], "600 K": [697, 499, 301, 105], "900 K": [729, 531, 332, 135]}, "seebeck_coefficient_by_axis_microvolt_per_K": {"best conducting": {"300 K": [641, 443, 245, null], "600 K": [693, 494, 295, 98], "900 K": [719, 521, 322, 159]}, "second": {"300 K": [659, 460, 262, 76], "600 K": [720, 521, 323, 127], "900 K": [754, 555, 357, 121]}, "third": {"300 K": [608, 410, 213, null], "600 K": [null, null, null, null], "900 K": [null, null, null, null]}}, "conductivity_over_relaxation_time_1e18_per_ohm_m_s": {"300 K": [0.021, 0.21, 2.1, 20], "600 K": [0.02, 0.2, 2.0, 19], "900 K": [0.019, 0.19, 1.9, 18]}, "conductivity_over_relaxation_time_by_axis_1e18_per_ohm_m_s": {"best conducting": {"300 K": [0.039, 0.39, 3.8, 33], "600 K": [0.035, 0.35, 3.4, 30], "900 K": [0.031, 0.31, 3.0, 27]}, "second": {"300 K": [0.024, 0.24, 2.5, 27], "600 K": [0.026, 0.26, 2.6, 27], "900 K": [0.027, 0.27, 2.7, 27]}, "third": {"300 K": [0.00041, 0.0041, 0.038, null], "600 K": [null, null, null, null], "900 K": [null, null, null, null]}}, "fermi_level_below_the_valence_band_top_eV": {"300 K": [-0.14, -0.08, -0.01, 0.11], "600 K": [-0.32, -0.2, -0.07, 0.1], "900 K": [-0.51, -0.33, -0.15, 0.08]}, "conductivity_mass_in_electron_masses": {"300 K": [1.3, 1.3, 1.3, 1.4], "600 K": [1.4, 1.4, 1.4, 1.5], "900 K": [1.5, 1.5, 1.5, 1.6]}, "seebeck_mass_in_electron_masses": {"300 K": [3.3, 3.3, 3.2, 2.1], "600 K": [2.6, 2.6, 2.5, 2.1], "900 K": [2.2, 2.2, 2.1, 1.8]}, "highest_power_factor_over_relaxation_time_1e10_W_per_m_K2_s": {"300 K": 16, "600 K": 28, "900 K": 38}, "doping_at_that_power_factor_per_cm3": {"300 K": 3e+20, "600 K": 5e+20, "900 K": 6e+20}, "seebeck_coefficient_at_that_power_factor_microvolt_per_K": {"300 K": 167, "600 K": 175, "900 K": 179}, "gap_of_these_bands_eV": 2.55}, "ground_state": {"method": "r²SCAN", "program": "dft", "energy_above_hull_meV_per_atom": 35, "magnetic_order": "none"}, "notes_on_the_results": {"notes": ["The bands have a gap of 2.55 eV, against a gap of 2.55 eV without spin–orbit coupling.", "The sums count the calculated bands' states within 1.2 eV of the band edges, with BoltzTraP2's limit on the Fermi function's argument (fd._FD_XMAX) set to 60. For the second set, our script finds the mean squared velocity at each energy in bins of 0.005 meV, on up to eight randomly shifted k-meshes.", "BoltzTraP2 interpolated the bands from 2,537 k-points that symmetry leaves distinct, and misses further points near the edges by about 1 meV. The crystal's lattice planes lie up to 14.5 Å apart, so each k-point near a band edge was put on a line of 16 across the zone, at right angles to those planes. As a check, the sums were repeated with lines of half as many, and with a Fourier series that is smoother from one line to the next, each time with other random shifts. That changes the given tables of Seebeck coefficients and conductivities by 5% or less, with a coefficient's size taken as at least 86 μV/K and at most 500. Any that it changes by over 5%, or doesn't give, is null, as is an axis's coefficient wherever its conductivity is. So is any mass or power factor that rests on one, or itself changes by over 10%, or whose best doping isn't settled.", "The values without an axis are for grains of all orientations side by side. In so low a symmetry the axes are the conductivity's principal ones, which are found anew at each doping and temperature. It can conduct under 5% as well along the third as it does at best, so the coefficient there is of little use."]}, "run_times": {"this_property": ["r²SCAN+SOC single point with band energies, 3 runs (22 atoms, 24 k-points): from 41 s (bands at 31 k-points) to 4.0 min (bands at 147 k-points) on 16 vCPUs (Intel Xeon), summing to 7.6 min.", "r²SCAN+SOC single point with band energies, 9 runs (22 atoms, 24 k-points): from 3.0 min to 11 min (both of those: bands at 250 k-points) on 16 vCPUs (Intel Xeon), summing to 52 min.", "BoltzTraP2, band interpolation and Boltzmann transport, 3 runs (22 atoms, 16 bands): from 17 s (1,277 irreducible k-points) to 69 s (2,537 irreducible k-points) on 4 vCPUs, summing to 2.6 min.", "Together these used 16 vCPU-hours."]}}